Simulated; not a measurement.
{"formula": "Cu3Al", "space_group": "Fm-3m", "property": "dilute substitutional solute", "of": {"solute": "Sn"}, "method": {"name": "r²SCAN supercell, relaxed in a fixed cell and corrected for its strain", "program": "dft", "known_error": "In pure non-magnetic metals, plain r²SCAN missed 22 measured heats of solution by 0.13 eV on average and up to 0.5, 32 changes of volume by 0.6 Å³ and up to 3.8, with transition metals' the worst, and 18 bindings with a vacancy by 0.07 eV and up to 0.2, and all three heats at saturation were 0.3 to 0.7 eV too high; no compound was checked."}, "notes": ["One atom of Sn took the place of one of Al or Cu in a supercell of 64 atoms that repeats every 10.0 Å, and the atoms were relaxed in the fixed cell. Each of three unlike sites was calculated.", "No site between the atoms was calculated. Each relaxation kept its starting symmetry, so a lower form with less would have been missed. Zero-point motion and the entropy of vibrations are left out.", "An element's sites are numbered in the order in which the structure lists them.", "The remaining notes are on the crystal's structure and ground state.", "A real form can lie above another if it is made at high pressure or temperature. DFT can also misrank two forms, as r²SCAN puts rutile above anatase, and hcp Co above bcc."], "caution": "Some of these results are doubtful; see the notes after them.", "structure": {"cell": {"a": 5.782}, "sites": [["Cu", "4a", 0, 0, 0], ["Cu", "8c", 0.25, 0.25, 0.25], ["Al", "4b", 0.5, 0.5, 0.5]], "relaxed_in": "r²SCAN", "starting_structure": "a calculated one from the Materials Project"}, "values": {"replaces": "Al", "heat_of_solution_from_its_element_eV": 0.58, "chemical_potential_of_the_replaced_atom_for_that_heat_from_its_element_eV": -0.61, "heat_of_solution_at_saturation_eV": 0.58, "change_of_volume_Å3_per_solute_atom": 7.9}, "ground_state": {"method": "r²SCAN", "program": "dft", "energy_above_hull_meV_per_atom": 17, "magnetic_order": "none"}, "notes_on_the_results": {"notes": ["Its heat of solution on Al is 0.58 eV, counted from grey Sn (space group Fd-3m). That is for the growth of the host that favours the solute most, with a chemical potential, counted from the element at 0 K, of −0.61 eV for Al, in equilibrium with solid Cu₁₀Al₃ (structure by analogy). It would be 1.24 eV on Cu1 and 1.60 eV on Cu2, in the growth that favours each. None of the compounds of Sn that were calculated would form first in that growth, so the heat at saturation is the same. The higher that is, the less dissolves. r²SCAN puts grey tin about 0.1 eV too low beside the metal, which raises a heat that is counted from it.", "Relaxing moves the nearest atoms: 14 Cu by 0.06 Å outwards on average. By the cell's stress and the host's bulk modulus, each atom of Sn would swell the crystal by 7.9 Å³, or 66% of a mean atom's volume. For the fixed cell's strain, 0.02 eV has been taken off its energy there. For so large a misfit, larger cells changed the heats by up to 0.2 eV in our tests. No moment was put on the solute.", "The remaining notes are on the crystal's structure and ground state.", "The crystal lies 17 meV per atom above another structure of this formula, one from the Materials Project in space group Pmmn."]}, "run_times": {"this_property": ["Choice of a supercell: 2 s on 16 vCPUs (Intel Xeon).", "r²SCAN single point, 3 runs (4 atoms, 3,456 k-points): 6 to 9 s each on 4 vCPUs (Intel Xeon), summing to 22 s.", "r²SCAN single point, 6 runs (64 atoms): from 26 s (3×3×3 k-mesh, spin-polarised) to 87 s (6×6×6 k-mesh) on 16 vCPUs (AMD EPYC), summing to 5.0 min.", "r²SCAN relaxation in a fixed cell, 6 runs (64 atoms, 3×3×3 k-mesh): from 22 s (4 steps) to 42 s (5 steps) on 16 vCPUs (AMD EPYC), summing to 3.0 min.", "Together these used 2.2 vCPU-hours.", "Its runs, timed or not, include those on the perfect crystal, but not any shared ones behind its elements' energies and its competing phases."]}}